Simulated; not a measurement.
{"formula": "Au5In2Al", "space_group": "Cm", "property": "relaxed structure and formation energy", "method": {"name": "r²SCAN", "program": "dft", "known_error": "On alloys and other crystals with few anions or none in our tests, it missed measured formation enthalpies by 0.05 eV per atom and volumes by 1.5% on average. Its competing phases and elements may have used any of our builds. Put on one zero, their energies agreed within 0.13 meV per atom in nine of ten, but about one magnetic run in fifty ended in another state."}, "notes": ["DFT took every step of the relaxation. No distortion of lower symmetry was looked for, except any that an order of spins or orbitals brings, so the crystal may be unstable against one.", "The values with spin–orbit coupling rest on a further run, with no atom moved. All the others leave it out.", "The hull is built from a list of measured and predicted phases of these elements, in the same method. Most of those were relaxed by a learned potential and then loosely by DFT, which in a few left the potential's cell as it was.", "In our tests the cohesive energies of 22 transition metals missed by 0.4 eV per atom on average, and a compound carries its elements' errors in proportion.", "The states at the Fermi level are averaged over about 0.1 eV.", "A label such as Au1 counts that element's sites, in the structure's order.", "The formation energy is relative to fcc Au, tetragonal In and fcc Al.", "Our list of phases has no other structure of this formula, so none was compared."], "structure": {"cell": {"a": 6.512, "b": 8.843, "c": 6.036, "beta": 115.48}, "sites": [["Au", "2a", 0, 0, 0], ["Au", "2a", 0.2699, 0, 0.7291], ["Au", "2a", 0.5321, 0, 0.4502], ["Au", "4b", 0.3244, 0.2357, 0.097], ["In", "4b", 0.3911, 0.2819, 0.5971], ["Al", "2a", 0.6582, 0, 0.107]], "relaxed_in": "r²SCAN", "before_relaxation": {"source": "a calculated one from the Alexandria database", "space_group": "Cm", "cell": {"a": 6.599, "b": 8.885, "c": 6.049, "beta": 113.7}, "sites": [["Au", "2a", 0, 0, 0], ["Au", "2a", 0.2534, 0, 0.6969], ["Au", "2a", 0.518, 0, 0.4205], ["Au", "4b", 0.309, 0.2345, 0.0644], ["In", "4b", 0.377, 0.2878, 0.5698], ["Al", "2a", 0.635, 0, 0.0647]]}}, "values": {"formation_energy_eV_per_atom": -0.201, "energy_above_hull_meV_per_atom": 67, "cohesive_energy_eV_per_atom": 3.39, "band_gap_eV": 0.0, "states_at_fermi_level_per_eV_per_atom": 0.31, "unenhanced_sommerfeld_coefficient_mJ_per_K2_per_mol_of_atoms": 0.72, "density_g_per_cm3": 13.14, "volume_Å3_per_atom": 19.61, "magnetic_order": "none", "formation_energy_with_spin_orbit_eV_per_atom": -0.207, "band_gap_with_spin_orbit_eV": 0.0, "states_at_fermi_level_with_spin_orbit_per_eV_per_atom": 0.31, "dimensions_of_bonding": 3, "is_polar": true, "nearest_neighbours_Å": {"Au–Al": 2.54, "Au–In": 2.83}, "neighbours": {"Au1": "1 Al at 2.57 Å, 5 Au (2 at 2.77, 2 at 2.84 and 1 at 2.87 Å) and 2 In at 2.94 Å", "Au2": "1 Al at 2.58 Å, 4 In (2 at 2.83 and 2 at 2.96 Å) and 4 Au (2 at 2.87 and 2 at 2.95 Å)", "Au3": "1 Al at 2.54 Å, 4 In (2 at 2.86 and 2 at 2.92 Å) and 3 Au at 2.87 Å", "Au4": "2 Al at 2.59 and 2.99 Å, 6 Au at 2.77 to 3.27 Å and 3 In (1 at 2.89, 1 at 3.13 and 1 at 3.25 Å)", "In": "8 Au at 2.83 to 3.25 Å, 1 Al at 3.30 Å and 2 In at 3.30 Å", "Al": "7 Au (5 at 2.54 to 2.59 and 2 at 2.99 Å) and 2 In at 3.30 Å"}, "lowest_mixture_of_other_formulas": [{"formula": "AuIn", "space_group": "Cmcm", "share_of_atoms": 0.5, "formation_energy_eV_per_atom": -0.28, "structure_is_from": "our own calculations"}, {"formula": "Au8Al3", "space_group": "R-3c", "share_of_atoms": 0.344, "formation_energy_eV_per_atom": -0.274, "structure_is_from": "the Materials Project"}, {"formula": "Au4Al", "space_group": "P2_13", "share_of_atoms": 0.156, "formation_energy_eV_per_atom": -0.212, "structure_is_from": "the Materials Project"}], "energy_above_that_mixture_meV_per_atom": 67}, "notes_on_the_results": {"notes": ["No lower state came from starting with parallel spins."]}, "run_times": {"relaxation_and_ground_state": ["The learned potential PET-MAD, first guess at the structure, which DFT may not use (8 atoms): 14 s on 4 vCPUs (AMD EPYC).", "r²SCAN single point, 6 runs (8 atoms): from 17 s (216 k-points, light settings) to 30 s (216 k-points, spin-polarised, light settings) on 4 vCPUs (AMD EPYC), summing to 2.2 min.", "r²SCAN single point, 4 runs (8 atoms): from 9 s (245 k-points, spin-polarised, light settings) to 14 s (567 k-points) on 16 vCPUs (AMD EPYC), summing to 48 s.", "r²SCAN relaxation, 4 runs (8 atoms): from 31 s (294 k-points, 11 steps) to 35 s (567 k-points, 7 steps) on 16 vCPUs (AMD EPYC), summing to 2.2 min.", "r²SCAN relaxation (8 atoms, 84 k-points, 6 steps): 27 s on 4 vCPUs (AMD EPYC).", "r²SCAN single point with band energies (8 atoms, 294 k-points, bands at 398 k-points): 18 s on 16 vCPUs (AMD EPYC).", "r²SCAN single point with density of states (8 atoms, 180 k-points, 1,440-point k-mesh for the density of states): 13 s on 16 vCPUs (AMD EPYC).", "r²SCAN+SOC single point with density of states (8 atoms, 180 k-points, 1,440-point k-mesh for the density of states): 62 s on 16 vCPUs (AMD EPYC).", "Together these used 85 vCPU-minutes."]}}